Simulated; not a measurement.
{"series": "The ions of MF4(OH), in the gas", "what_changes": "the central atom, M", "about": "These values are gathered from the members' own records, and the series may have further members that aren't given here. A pair of members is compared in the methods that have both. The methods disagree on it if two put it in opposite orders, each by more than any stated margin, and it's otherwise too close to tell if one is within that margin. Signs are counted likewise. A percentage is null where the mean size is within the margin. Agreement between methods doesn't show that they're right.", "quantities": [{"quantity": "the vertical ionisation energy, in eV", "methods_and_checks": ["Single points in PySCF, in a triple-zeta basis with diffuse functions (quadruple zeta for CCSD(T)), on ωB97X-D3(BJ) structures, with a shared spin–orbit shift and, unless the value is vertical, zero-point energy. A member may never have been made. The check that follows covers only the members that are marked as within it. On 24 measured vertical ionisation energies of transition metals' compounds (d⁰ and d¹⁰ halides and oxides, metallocenes and two carbonyls), ωB97M-V is off by a mean of 0.22 eV (2.3%), which passes the limit of 5% that was set beforehand, as do its trends."], "members": [{"member": "TaF4(OH)", "note": "In r²SCAN-D4, TaF4(OH)⁺ at the neutral's structure slid away from the electronic state that it started in.", "ωB97M-V": 13.72, "PBE0-D3(BJ)": 13.46, "r²SCAN-D4": 13.05, "B2GP-PLYP-D3(BJ)": 13.76, "CCSD(T)": 13.82}, {"member": "MoF4(OH)", "note": "CCSD(T) is unsure, since its triples move it by 0.76 eV for this value.", "ωB97M-V": 10.26, "PBE0-D3(BJ)": 10.09, "r²SCAN-D4": 9.57, "B2GP-PLYP-D3(BJ)": 9.84, "CCSD(T)": 10.03}, {"member": "WF4(OH)", "ωB97M-V": 9.39, "PBE0-D3(BJ)": 9.23, "r²SCAN-D4": 8.85, "B2GP-PLYP-D3(BJ)": 9.1, "CCSD(T)": 9.22}], "agreement": {"margin": 0.05, "all methods": {"on_each_member's_sign": {"agree": 3, "disagree": 0}, "on_each_pair's_order": {"agree": 3, "disagree": 0}}, "PBE0-D3(BJ) against ωB97M-V": {"on_each_member's_sign": {"agree": 3, "disagree": 0}, "on_each_pair's_order": {"agree": 3, "disagree": 0}, "mean_difference": -0.197, "mean_absolute_difference_as_percent_of_the_mean_size": 1.8, "mean_absolute_difference_in_changes_between_members_as_percent_of_their_mean_size": 2.3}, "r²SCAN-D4 against ωB97M-V": {"on_each_member's_sign": {"agree": 3, "disagree": 0}, "on_each_pair's_order": {"agree": 3, "disagree": 0}, "mean_difference": -0.633, "mean_absolute_difference_as_percent_of_the_mean_size": 5.7, "mean_absolute_difference_in_changes_between_members_as_percent_of_their_mean_size": 3.5}, "B2GP-PLYP-D3(BJ) against ωB97M-V": {"on_each_member's_sign": {"agree": 3, "disagree": 0}, "on_each_pair's_order": {"agree": 3, "disagree": 0}, "mean_difference": -0.223, "mean_absolute_difference_as_percent_of_the_mean_size": 2.2, "mean_absolute_difference_in_changes_between_members_as_percent_of_their_mean_size": 10.6}, "CCSD(T) against ωB97M-V": {"on_each_member's_sign": {"agree": 3, "disagree": 0}, "on_each_pair's_order": {"agree": 3, "disagree": 0}, "mean_difference": -0.1, "mean_absolute_difference_as_percent_of_the_mean_size": 1.5, "mean_absolute_difference_in_changes_between_members_as_percent_of_their_mean_size": 7.6}}}, {"quantity": "the adiabatic ionisation energy, in eV", "methods_and_checks": ["Single points in PySCF, in a triple-zeta basis with diffuse functions (quadruple zeta for CCSD(T)), on ωB97X-D3(BJ) structures, with a shared spin–orbit shift and, unless the value is vertical, zero-point energy. A member may never have been made. Each ion has the lowest form that any start reached. Other isomers weren't searched for, and may lie lower. The check that follows covers only the members that are marked as within it. On 23 measured adiabatic ionisation energies of transition metals' compounds (small oxides, carbonyls, Cp compounds and three monofluorides), ωB97M-V is off by a mean of 0.22 eV (2.9%), which passes the limit of 5% that was set beforehand, as do its trends."], "members": [{"member": "TaF4(OH)", "ωB97M-V": 11.53, "PBE0-D3(BJ)": 11.43, "r²SCAN-D4": 11.4, "B2GP-PLYP-D3(BJ)": 11.55, "CCSD(T)": 11.58}, {"member": "MoF4(OH)", "note": "MoF4(OH)⁺ keeps 2 imaginary modes, of up to 104i cm⁻¹, which pushing the atoms that way didn't remove.", "ωB97M-V": 9.66, "PBE0-D3(BJ)": 9.51, "r²SCAN-D4": 9.18, "B2GP-PLYP-D3(BJ)": 9.43, "CCSD(T)": 9.58}, {"member": "WF4(OH)", "ωB97M-V": 8.6, "PBE0-D3(BJ)": 8.45, "r²SCAN-D4": 8.21, "B2GP-PLYP-D3(BJ)": 8.44, "CCSD(T)": 8.59}], "agreement": {"margin": 0.05, "all methods": {"on_each_member's_sign": {"agree": 3, "disagree": 0}, "on_each_pair's_order": {"agree": 3, "disagree": 0}}, "PBE0-D3(BJ) against ωB97M-V": {"on_each_member's_sign": {"agree": 3, "disagree": 0}, "on_each_pair's_order": {"agree": 3, "disagree": 0}, "mean_difference": -0.133, "mean_absolute_difference_as_percent_of_the_mean_size": 1.3, "mean_absolute_difference_in_changes_between_members_as_percent_of_their_mean_size": 1.7}, "r²SCAN-D4 against ωB97M-V": {"on_each_member's_sign": {"agree": 3, "disagree": 0}, "on_each_pair's_order": {"agree": 3, "disagree": 0}, "mean_difference": -0.333, "mean_absolute_difference_as_percent_of_the_mean_size": 3.4, "mean_absolute_difference_in_changes_between_members_as_percent_of_their_mean_size": 11.9}, "B2GP-PLYP-D3(BJ) against ωB97M-V": {"on_each_member's_sign": {"agree": 3, "disagree": 0}, "on_each_pair's_order": {"agree": 3, "disagree": 0}, "mean_difference": -0.123, "mean_absolute_difference_as_percent_of_the_mean_size": 1.4, "mean_absolute_difference_in_changes_between_members_as_percent_of_their_mean_size": 8.5}, "CCSD(T) against ωB97M-V": {"on_each_member's_sign": {"agree": 3, "disagree": 0}, "on_each_pair's_order": {"agree": 3, "disagree": 0}, "mean_difference": -0.0133, "mean_absolute_difference_as_percent_of_the_mean_size": 0.5, "mean_absolute_difference_in_changes_between_members_as_percent_of_their_mean_size": 4.4}}}, {"quantity": "the adiabatic electron affinity, in eV", "methods_and_checks": ["Single points in PySCF, in a triple-zeta basis with diffuse functions (quadruple zeta for CCSD(T)), on ωB97X-D3(BJ) structures, with a shared spin–orbit shift and, unless the value is vertical, zero-point energy. A member may never have been made. Each ion has the lowest form that any start reached. Other isomers weren't searched for, and may lie lower. The check that follows covers only the members that are marked as within it. On 36 measured adiabatic electron affinities of transition metals' compounds (mostly oxides and carbonyls, with only two halides), ωB97M-V is off by a mean of 0.20 eV (9.8%), which passes the limit of 12% that was set beforehand, as do its trends."], "members": [{"member": "TaF4(OH)", "ωB97M-V": 0.97, "PBE0-D3(BJ)": 0.89, "r²SCAN-D4": 0.81, "B2GP-PLYP-D3(BJ)": 0.88, "CCSD(T)": 0.96}, {"member": "MoF4(OH)", "ωB97M-V": 3.0, "PBE0-D3(BJ)": 2.83, "r²SCAN-D4": 2.56, "B2GP-PLYP-D3(BJ)": 2.88, "CCSD(T)": 3.0}, {"member": "WF4(OH)", "note": "The methods disagree on the spin of WF4(OH)⁻: the singlet is lower in r²SCAN-D4, by up to 0.03 eV. The relaxed WF4(OH)⁻ is taken as the triplet in every method.", "ωB97M-V": 1.94, "PBE0-D3(BJ)": 1.77, "r²SCAN-D4": 1.55, "B2GP-PLYP-D3(BJ)": 1.83, "CCSD(T)": 1.95}], "agreement": {"margin": 0.05, "all methods": {"on_each_member's_sign": {"agree": 3, "disagree": 0}, "on_each_pair's_order": {"agree": 3, "disagree": 0}}, "PBE0-D3(BJ) against ωB97M-V": {"on_each_member's_sign": {"agree": 3, "disagree": 0}, "on_each_pair's_order": {"agree": 3, "disagree": 0}, "mean_difference": -0.14, "mean_absolute_difference_as_percent_of_the_mean_size": 7.1, "mean_absolute_difference_in_changes_between_members_as_percent_of_their_mean_size": 4.4}, "r²SCAN-D4 against ωB97M-V": {"on_each_member's_sign": {"agree": 3, "disagree": 0}, "on_each_pair's_order": {"agree": 3, "disagree": 0}, "mean_difference": -0.33, "mean_absolute_difference_as_percent_of_the_mean_size": 16.8, "mean_absolute_difference_in_changes_between_members_as_percent_of_their_mean_size": 13.8}, "B2GP-PLYP-D3(BJ) against ωB97M-V": {"on_each_member's_sign": {"agree": 3, "disagree": 0}, "on_each_pair's_order": {"agree": 3, "disagree": 0}, "mean_difference": -0.107, "mean_absolute_difference_as_percent_of_the_mean_size": 5.4, "mean_absolute_difference_in_changes_between_members_as_percent_of_their_mean_size": 1.5}, "CCSD(T) against ωB97M-V": {"on_each_member's_sign": {"agree": 3, "disagree": 0}, "on_each_pair's_order": {"agree": 3, "disagree": 0}, "mean_difference": 0.0, "mean_absolute_difference_as_percent_of_the_mean_size": 0.3, "mean_absolute_difference_in_changes_between_members_as_percent_of_their_mean_size": 1.0}}}, {"quantity": "the peak of the total cross section for ionisation by electrons, in Å²", "methods_and_checks": ["The binary-encounter-Bethe (BEB) model, on PySCF's Hartree–Fock orbitals with its threshold moved to DFT's ionisation energy, or on G₀W₀'s levels from ωB97X-D3(BJ). Both have core potentials beyond Ne. On 1 measured peak cross section of a transition metal's compound, BEB on Hartree–Fock's levels is off by 0.30 Å² (2.0%), but that is too few to judge."], "members": [{"member": "TaF4(OH)", "BEB on Hartree–Fock's levels": 8.43, "BEB on G₀W₀'s levels": 10.3}, {"member": "MoF4(OH)", "BEB on Hartree–Fock's levels": 8.62, "BEB on G₀W₀'s levels": 10.8}, {"member": "WF4(OH)", "BEB on Hartree–Fock's levels": 8.76, "BEB on G₀W₀'s levels": 10.9}], "agreement": {"BEB on G₀W₀'s levels against BEB on Hartree–Fock's levels": {"on_each_member's_sign": {"agree": 3, "disagree": 0}, "on_each_pair's_order": {"agree": 3, "disagree": 0}, "mean_difference": 2.06, "mean_absolute_difference_as_percent_of_the_mean_size": 24.0, "mean_absolute_difference_in_changes_between_members_as_percent_of_their_mean_size": 93.9}}}, {"quantity": "the mean static electronic polarisability, in Å³", "methods_and_checks": ["ωB97M-V without its VV10 term, in PySCF, with all electrons in x2c-TZVPPall and diffuse functions. The polarisability is the electronic part alone, from the dipole in small static fields. The check that follows covers only the members that are marked as within it. On 16 measured polarisabilities (of hydrides, halides, three metallocenes and OsO4), ωB97M-V is off by a mean of 0.31 Å³ (3.6%), which passes the limit of 6% that was set beforehand, as do its trends."], "members": [{"member": "TaF4(OH)", "ωB97M-V": 6.56}, {"member": "MoF4(OH)", "ωB97M-V": 7.0}, {"member": "WF4(OH)", "ωB97M-V": 6.86}]}]}